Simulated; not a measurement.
{"guest": "W", "face": "γ-TiAl(110)", "about": "W in place of Al, from the face inwards. That bears on whether it gathers at the face of a growing film of TiAl, or is buried in it. The face was cut from the crystal with a = 2.81, c = 4.06 Å, with Al outermost. Its indices are those of the usual four-atom cell, whose a is √2 times that one. In r²SCAN+rVV10 a thinner clean slab has a lower magnetic state, which isn't used.", "method": "Plane-wave PAW DFT in VASP 6.6.1, with its usual datasets at 450 eV. rev-vdW-DF2 made the structures, from the proposals of the learned potential PET-MAD. RPBE, BEEF-vdW and r²SCAN+rVV10 are single points on those, with all lengths scaled to each one's own lattice. The face is an ideal one, in a small cell with no other defect, and energies are electronic unless they say otherwise. The slab is Al30Ti24, 11.2 Å thick with its lowest 18 atoms held, in a cell of 0.68 nm² by 24.7 Å. Its k-mesh is 3×3 for structures and 4×4 shifted for energies, which are extrapolated from a Gaussian smearing of 0.2 eV, and have a dipole correction. The slab's runs have no spin, and each state was tested for a magnet from one start in rev-vdW-DF2. Against rev-vdW-DF2's, lengths are +1.2% in RPBE, +0.4% in BEEF-vdW, +0.0% in r²SCAN+rVV10. The guest is counted from solid W, and the atom that it replaces from solid Al, which needn't be in equilibrium with this compound.", "search": "One Al atom was replaced in each of 3 of its planes. At each site, PET-MAD relaxed 32 starts up to 1.5 Å off the site, and DFT the lowest one or two that stayed within 2.4 Å of it and left the other atoms on theirs. Any structure in which whole planes of the film had slid was set aside, even if lower, since these values are for the unfaulted film. The guest may be lower between the atoms, on top of the face, or where a neighbour has filled the site, none of which is sought here, and nor is any barrier.", "known_errors": ["Our check against measurements, mostly quoted ones, had only lone atoms in pure metals, with no halogen and only two on a lattice site. It added the interstitials' zero-point energies. For the deepest H's energy against the enthalpy of solution in the bulk, in 14 cases (H), rev-vdW-DF2 was off by a mean 0.11 eV (24% of their mean size), and by 21% in the changes between them, which met our mark. The first figure is 42% in RPBE, 52% in BEEF-vdW and 23% in r²SCAN+rVV10. For the face's state against the deepest, beside the enthalpy of segregation, in 15 cases (C, S, Si and H), rev-vdW-DF2 was off by a mean 0.29 eV (23% of their mean size), and by 56% in the changes between them, which missed our mark. The first figure is 25% in RPBE, 25% in BEEF-vdW and 30% in r²SCAN+rVV10. Those on a lattice site were off by 0.70 eV (50%) and 0.75 eV (79%), against measurements that we had marked beforehand as weak.", "In random samples, the differences between a case's states and tops moved by a mean 0.01 eV (1% of their mean size) and at most 0.10 eV, in 174 cases, with two more k-points each way in rev-vdW-DF2. Lone atoms' formation energies then moved by a mean 0.01 eV (1% of their mean size) and at most 0.14 eV, in 171 cases. The Bader charges' grid wasn't tested.", "Our DFT code, a second code with its own datasets, differed on the energies between states and tops by a mean 0.02 eV (1% of their mean size) and at most 0.14 eV, in 122 cases, and in r²SCAN+rVV10 by a mean 0.02 eV (1% of their mean size) and at most 0.15 eV, in 122 cases. It didn't repeat the formation energies.", "On lattice sites, a larger slab moved those differences in rev-vdW-DF2 by a mean 0.11 eV (13% of their mean size) and at most 0.53 eV, in 18 cases, and the formation energies by a mean 0.09 eV (5% of their mean size) and at most 0.59 eV, in 20 cases.", "Between the atoms, a larger slab moved those differences in rev-vdW-DF2 by a mean 0.08 eV (4% of their mean size) and at most 0.37 eV, in 9 cases, and the formation energies by a mean 0.05 eV (4% of their mean size) and at most 0.20 eV, in 9 cases.", "With three times the starts, on the same potential, 1 of 119 states and 1 of 15 tops were new or over 0.05 eV lower."], "sites": [{"site_under_the_outermost_atoms_Å": 0.0, "the_guest_lies": "in the site", "formation_energy_eV": {"rev-vdW-DF2": 2.05, "RPBE": 1.9, "BEEF-vdW": 1.99, "r²SCAN+rVV10": 2.23, "range": "0.33 eV, 16% of their mean size", "signs": "agree"}, "energy_over_that_at_5.5_Å_eV": {"rev-vdW-DF2": 1.14, "RPBE": 1.0, "BEEF-vdW": 1.03, "r²SCAN+rVV10": 1.13, "range": "0.14 eV, 13% of their mean size", "signs": "agree"}, "in_rev-vdW-DF2": {"move_off_the_site_Å": 0.08, "height_over_the_clean_face's_outermost_atoms_Å": -0.08, "nearest_neighbours_Å": {"Ti": [2.6, 2.6, 2.64, 2.64], "Al": [2.67, 2.82, 2.83]}, "bader_charge_e": -1.43, "largest_move_of_a_film_atom_Å": 0.17, "it_and_its_neighbours_Å": "W 0.00 0.00 -0.08; Ti -2.23 0.67 -1.25; Ti 2.23 -0.67 -1.25; Ti -1.37 -1.92 -1.27; Ti 1.37 1.92 -1.26; Al 0.00 0.00 -2.75; Al 0.91 -2.67 0.04; Al -0.91 2.67 0.04"}}, {"site_under_the_outermost_atoms_Å": 2.7, "the_guest_lies": "in the site", "formation_energy_eV": {"rev-vdW-DF2": 1.01, "RPBE": 0.98, "BEEF-vdW": 1.05, "r²SCAN+rVV10": 1.18, "range": "0.20 eV, 19% of their mean size", "signs": "agree"}, "energy_over_that_at_5.5_Å_eV": {"rev-vdW-DF2": 0.1, "RPBE": 0.08, "BEEF-vdW": 0.09, "r²SCAN+rVV10": 0.08, "range": "0.02 eV, of values near zero", "signs": "agree"}, "in_rev-vdW-DF2": {"move_off_the_site_Å": 0.01, "height_over_the_clean_face's_outermost_atoms_Å": -2.75, "nearest_neighbours_Å": {"Ti": [2.76, 2.76, 2.78, 2.79, 2.8, 2.8, 2.8, 2.81], "Al": [2.8, 2.8, 2.8, 2.81]}, "bader_charge_e": -1.96, "largest_move_of_a_film_atom_Å": 0.09, "it_and_its_neighbours_Å": "W 0.00 0.00 -2.75; Ti -2.29 0.68 -4.13; Ti 2.29 -0.68 -4.13; Ti 1.40 1.96 -4.14; Ti -1.40 -1.96 -4.14; Ti 2.30 -0.68 -1.31; Ti -2.30 0.68 -1.31; Al 0.00 0.00 -5.55; Al -0.91 2.65 -2.71; Al 0.91 -2.65 -2.71; Ti -1.41 -1.96 -1.31; Ti 1.41 1.96 -1.32; Al 0.00 0.00 0.07"}}, {"site_under_the_outermost_atoms_Å": 5.5, "the_guest_lies": "in the site", "formation_energy_eV": {"rev-vdW-DF2": 0.91, "RPBE": 0.89, "BEEF-vdW": 0.96, "r²SCAN+rVV10": 1.1, "range": "0.21 eV, 22% of their mean size", "signs": "agree"}, "in_rev-vdW-DF2": {"move_off_the_site_Å": 0.01, "height_over_the_clean_face's_outermost_atoms_Å": -5.53, "nearest_neighbours_Å": {"Ti": [2.76, 2.77, 2.77, 2.77, 2.78, 2.78, 2.79, 2.79], "Al": [2.81, 2.81, 2.81, 2.82]}, "bader_charge_e": -1.96, "largest_move_of_a_film_atom_Å": 0.08, "it_and_its_neighbours_Å": "W 0.00 0.00 -5.53; Ti 2.30 -0.68 -4.16; Ti -2.30 0.68 -6.91; Ti -2.30 0.69 -4.16; Ti 2.30 -0.68 -6.91; Ti 1.41 1.96 -6.92; Ti -1.41 -1.96 -4.15; Ti -1.41 -1.96 -6.92; Ti 1.41 1.96 -4.15; Al 0.91 -2.66 -5.53; Al -0.91 2.66 -5.53; Al 0.00 0.00 -2.72; Al 0.00 0.00 -8.35"}}], "run_times": ["rev-vdW-DF2 single points on a crystal at several volumes in VASP, 3 runs (1 to 2 atoms): 267 to 403 s each on 16 vCPUs (AMD EPYC, Intel Xeon).", "RPBE single points on a crystal at several volumes in VASP, 3 runs (1 to 2 atoms): 19 to 44 s each on 16 vCPUs (AMD EPYC).", "BEEF-vdW single points on a crystal at several volumes in VASP, 3 runs (1 to 2 atoms): 228 to 347 s each on 16 vCPUs (AMD EPYC, Intel Xeon).", "r²SCAN+rVV10 single points on a crystal at several volumes in VASP, 3 runs (1 to 2 atoms): 94 to 143 s each on 16 vCPUs (AMD EPYC).", "a search with the learned potential PET-MAD, 4 runs (54 atoms): 41 to 62 s each on 16 vCPUs (AMD EPYC).", "rev-vdW-DF2 relaxation of a slab in VASP, with the learned potential PET-MAD choosing the steps, 5 runs (54 atoms): 505 to 786 s each on 16 vCPUs (AMD EPYC, Intel Xeon).", "rev-vdW-DF2 single point on a slab in VASP, with Bader's charges by critic2, 4 runs (54 atoms): 473 to 698 s each on 16 vCPUs (AMD EPYC, Intel Xeon).", "RPBE, BEEF-vdW and r²SCAN+rVV10 single points on a slab in VASP, 4 runs (54 atoms): 2,292 to 3,889 s each on 16 vCPUs (AMD EPYC, Intel Xeon).", "rev-vdW-DF2 test for spin in VASP, 4 runs (54 atoms): 1,367 to 3,724 s each on 16 vCPUs (AMD EPYC, Intel Xeon)."]}